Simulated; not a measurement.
{"formula": "AgReO4", "space_group": "I4_1/a", "property": "infrared spectrum", "method": {"name": "r²SCAN, from the harmonic vibrations at Γ and the Born charges", "program": "our DFT code", "known_error": "In our tests of r²SCAN on 200 measured infrared and Raman lines of 41 crystals, half of the frequencies were within 1.6% and nine in ten within 7%, soft ones worst, but no intensity was compared with a measurement."}, "notes": ["By symmetry, the optical modes are 3Ag + 5Bg + 5Eg, seen in Raman spectra alone; 4Au + 4Eu, seen in infrared spectra alone; and 3Bu, seen in neither.", "Only a few kinds of bond are examined in naming a mode's motion, so it may also stretch others.", "The lines are at their harmonic, transverse frequencies. Stability away from Γ wasn't calculated. Intensities are areas, averaged over directions and for a mole of the formula as it's written. A relative one has the largest as 100, and is null where symmetry forbids the line. Brackets give the direction of the field that is absorbed. Only the main shares of the kinetic energy are given.", "The values leave out spin–orbit coupling.", "The remaining notes are on the crystal's structure and ground state.", "r²SCAN puts Cu's and Ag's filled d levels too high, so such a compound's gap is typically 0.8 to 1.5 eV too narrow, and can close."], "structure": {"origin_choice": 2, "cell": {"a": 5.366, "c": 11.583}, "sites": [["Ag", "4a", 0, 0.25, 0.125], ["Re", "4b", 0, 0.25, 0.625], ["O", "16f", 0.1361, 0.02, 0.7097]], "relaxed_in": "r²SCAN", "starting_structure": "a measured one from the Crystallography Open Database"}, "values": {"infrared_active_lines": 8, "strongest_line_cm-1": 877, "its_intensity_km_per_mol": 1462, "total_intensity_km_per_mol": 2543, "highest_polar_longitudinal_frequency_cm-1": 935, "lines": [{"frequency_cm-1": 65, "symmetry": "Bg", "relative_intensity": null, "raman_active": true, "kinetic_energy": "Ag 47%, Re 44%"}, {"frequency_cm-1": 68, "symmetry": "Eg", "relative_intensity": null, "raman_active": true, "kinetic_energy": "Ag 90%"}, {"frequency_cm-1": 80, "symmetry": "Eu (⊥ c)", "relative_intensity": 4, "raman_active": false, "kinetic_energy": "Ag 65%, Re 20%, O 15%"}, {"frequency_cm-1": 89, "symmetry": "Au (∥ c)", "relative_intensity": 2, "raman_active": false, "kinetic_energy": "Ag 70%, Re 24%"}, {"frequency_cm-1": 90, "symmetry": "Eg", "relative_intensity": null, "raman_active": true, "kinetic_energy": "Re 73%, O 17%", "motion": "shifts ReO₄ groups"}, {"frequency_cm-1": 102, "symmetry": "Bg", "relative_intensity": null, "raman_active": true, "kinetic_energy": "Ag 53%, Re 39%"}, {"frequency_cm-1": 105, "symmetry": "Eu (⊥ c)", "relative_intensity": 0, "raman_active": false, "kinetic_energy": "O 92%", "motion": "turns ReO₄ groups"}, {"frequency_cm-1": 160, "symmetry": "Ag", "relative_intensity": null, "raman_active": true, "kinetic_energy": "O 100%", "motion": "turns ReO₄ groups"}, {"frequency_cm-1": 198, "symmetry": "Eg", "relative_intensity": null, "raman_active": true, "kinetic_energy": "O 99%", "motion": "turns ReO₄ groups"}, {"frequency_cm-1": 219, "symmetry": "Bu", "relative_intensity": null, "raman_active": false, "kinetic_energy": "O 100%", "motion": "turns ReO₄ groups"}, {"frequency_cm-1": 265, "symmetry": "Au (∥ c)", "relative_intensity": 7, "raman_active": false, "kinetic_energy": "O 88%", "motion": "bends ReO₄ groups"}, {"frequency_cm-1": 290, "symmetry": "Eu (⊥ c)", "relative_intensity": 7, "raman_active": false, "kinetic_energy": "O 87%", "motion": "bends ReO₄ groups"}, {"frequency_cm-1": 308, "symmetry": "Bg", "relative_intensity": null, "raman_active": true, "kinetic_energy": "O 98%", "motion": "bends ReO₄ groups"}, {"frequency_cm-1": 328, "symmetry": "Ag", "relative_intensity": null, "raman_active": true, "kinetic_energy": "O 100%", "motion": "bends ReO₄ groups"}, {"frequency_cm-1": 373, "symmetry": "Bu", "relative_intensity": null, "raman_active": false, "kinetic_energy": "O 100%", "motion": "bends ReO₄ groups"}, {"frequency_cm-1": 376, "symmetry": "Eg", "relative_intensity": null, "raman_active": true, "kinetic_energy": "O 94%", "motion": "bends ReO₄ groups"}, {"frequency_cm-1": 377, "symmetry": "Bg", "relative_intensity": null, "raman_active": true, "kinetic_energy": "O 97%", "motion": "bends ReO₄ groups"}, {"frequency_cm-1": 389, "symmetry": "Au (∥ c)", "relative_intensity": 0, "raman_active": false, "kinetic_energy": "O 99%", "motion": "bends ReO₄ groups"}, {"frequency_cm-1": 865, "symmetry": "Au (∥ c)", "relative_intensity": 53, "raman_active": false, "kinetic_energy": "O 89%", "motion": "stretches Re–O antisymmetrically"}, {"frequency_cm-1": 868, "symmetry": "Eg", "relative_intensity": null, "raman_active": true, "kinetic_energy": "O 88%", "motion": "stretches Re–O antisymmetrically"}, {"frequency_cm-1": 877, "symmetry": "Eu (⊥ c)", "relative_intensity": 100, "raman_active": false, "kinetic_energy": "O 88%", "motion": "stretches Re–O antisymmetrically"}, {"frequency_cm-1": 905, "symmetry": "Bg", "relative_intensity": null, "raman_active": true, "kinetic_energy": "O 88%", "motion": "stretches Re–O antisymmetrically"}, {"frequency_cm-1": 954, "symmetry": "Ag", "relative_intensity": null, "raman_active": true, "kinetic_energy": "O 100%", "motion": "stretches Re–O symmetrically"}, {"frequency_cm-1": 958, "symmetry": "Bu", "relative_intensity": null, "raman_active": false, "kinetic_energy": "O 100%", "motion": "stretches Re–O symmetrically"}]}, "measured": ["The measured highest Raman-active phonon that isn't an LO mode is 943 cm⁻¹, by Raman scattering, on a powder (Wang et al., Materials, 2019).", "A measured frequency includes anharmonicity, which a harmonic one leaves out, and a mode that the measurement doesn't see can lie higher."], "ground_state": {"method": "r²SCAN", "program": "our DFT code", "energy_above_hull_meV_per_atom": 0, "magnetic_order": "none"}, "repeats": [{"of": "the infrared spectrum", "report": ["Where the record gives no value, any figure that this repeat has for it isn't a value either.", "The force constants were calculated again, by displacements in VASP with r²SCAN, on the first calculation's structure, with no atom relaxed again. The highest mode lies at 964 cm⁻¹. The line at 877 cm⁻¹ moves to 884. The strengths rest on Born charges from finite fields in VASP with r²SCAN. The strongest line, at 884 cm⁻¹ and of symmetry Eu, has 1458 km/mol for each formula unit. All the infrared modes together have 2537, or 30.44 km/mol for each Å³. The strongest has 57% of the whole spectrum's strength."]}], "notes_on_the_results": {"notes": ["The Born charges, as means over directions and each element's atoms, are 1.46 for Ag, 4.20 for Re and −1.41 for O. A line's dipole needn't follow from the mean Born charges, since their principal values run from −2.84 to −0.62 for O."]}, "run_times": {"this_property": ["Our DFT code, r²SCAN DFPT Γ-point phonons, permittivity and Born charges with their ground state (12 atoms, 5×5×5 k-mesh, further k-points of its own for the field's response): 30 s on 16 vCPUs (AMD EPYC)."]}}